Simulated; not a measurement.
{"formula": "BaAgScS3", "space_group": "Pnma", "property": "point defect", "of": {"defect": "Eu on Ag's site"}, "method": {"name": "HSE06 supercell at one k-point, with the atoms held where r²SCAN left them after a search in PBEsol, and corrected for its size", "program": "VASP 6.6.1, with our DFT code for the band gap and the permittivities, and pydefect 0.10.1 for the correction", "known_error": "Levels of a 4f shell weren't checked against measurement, but in r²SCAN Eu's lay 1.1 and 2.9 eV nearer the valence band, in two crystals, than an empirical model of spectra puts them."}, "notes": ["Charges from +2 to 0 were calculated, in a supercell of 72 atoms whose images lie 10.1 Å apart. There, at one mean-value k-point, away from Γ, VASP relaxed ten defect structures with PBEsol, and then, with r²SCAN, the best at each charge that the defect held. A relaxation stops, often at its first step in the second functional, once it is predicted to gain under 4 meV more in the first or 8 meV in the second, and that gain is counted. One that runs out of steps may have up to 50 meV left. The size correction (after Kumagai and Oba) uses a static permittivity of 13 to 20 by axis.", "Where Eu has a partly filled d or f shell, its levels are less sure, since its structures and spins come from semilocal functionals, and a hybrid too can misplace such a shell. Spin–orbit coupling is left out, though it is strong in the f shell of Eu.", "Each charge's spin was set by Hund's rule. Only the nearest neighbours are listed, so longer bonds may be left out.", "The remaining notes are on the crystal's structure and ground state.", "r²SCAN puts Cu's and Ag's filled d levels too high, so such a compound's gap is typically 0.6 to 1.1 eV too narrow, and can close."], "caution": "Some of these results are doubtful; see the notes after them.", "values": {"host_band_gap_eV": 1.88, "stable_charges": [1, 0], "further_charges_may_be_stable": true, "transition_levels": [{"charges": "+1/0", "above_valence_band_eV": null, "below_conduction_band_eV": null}]}, "structure": {"cell": {"a": 13.721, "b": 4.006, "c": 10.132}, "sites": [["Ag", "4c", 0.0047, 0.25, 0.0959], ["Ba", "4c", 0.2651, 0.25, 0.5464], ["Sc", "4c", 0.4837, 0.25, 0.838], ["S", "4c", 0.1073, 0.25, 0.8612], ["S", "4c", 0.136, 0.25, 0.2666], ["S", "4c", 0.4097, 0.25, 0.0684]], "relaxed_in": "r²SCAN", "starting_structure": "a calculated one from the Open Quantum Materials Database"}, "ground_state": {"method": "r²SCAN", "program": "our DFT code", "energy_above_hull_meV_per_atom": 22, "magnetic_order": "none"}, "notes_on_the_results": {"notes": ["VASP then ran HSE06 on two of the defect's structures and on the perfect cell, with the atoms held. Those are the states that were stable in r²SCAN or might become so, with any other spin that lay lowest in PBEsol but that neither of the two could hold, and the hybrid hasn't tested any other charge. The valence-band top is the perfect cell's highest level, moved by r²SCAN's step from its k-point to the true top, and the gap of 1.9 eV is HSE06's by our DFT code.", "As the Fermi level rises through the gap, the defect's charge goes from +1 to 0. (+1/0) isn't settled: at a charge of 0, a further electron may well be held like the one before it, but this method can't show by how much. It isn't known whether the defect can turn negative.", "Counting from the valence-band top, the study from r²SCAN's energies, in the same gap, has (+1/0) not settled.", "At a charge of +1, with seven unpaired electrons and 98% of the atoms' spin on one Eu, it has 4 S at 2.63 to 2.84 Å and 2 Ag at 3.05 Å, where Ag had 4 S at 2.50 to 2.76 Å and 2 Ag at 2.79 Å, and lies 0.4 Å off the site.", "In HSE06 some of the charge is in a band at a charge of 0, so that state is left out.", "These further numbers aren't settled. A state at a charge of 0 isn't counted, since some of the charge is in a band. If it is counted, then by HSE06's own states, at +1 and 0, (+1/0) lies 0.03 eV below the conduction-band bottom. The energy of so spread an electron depends on the cell. At its one k-point, the perfect crystal's lowest empty level lies 0.24 eV above the conduction-band bottom, and the electron gains up to 0.08 eV by exchange with itself."]}, "run_times": {"this_property": ["Our DFT code, r²SCAN single point (24 atoms, 20 k-points): 15 s on 4 vCPUs (Intel Xeon).", "Our DFT code, HSE06 single point (24 atoms, 32 k-points): 2.3 min on 32 vCPUs (Intel Xeon).", "Our DFT code, r²SCAN single point with band energies (24 atoms, 63 k-points, bands at 4 k-points): 12 s on 16 vCPUs (Intel Xeon).", "Our DFT code, r²SCAN DFPT Γ-point phonons, permittivity and Born charges with their ground state (24 atoms, 48 k-points, further k-points of its own for the field's response): 4.8 min on 16 vCPUs (Intel Xeon).", "pydefect, finite-size charge corrections, 7 runs: 1 to 2 s each on 4 vCPUs (AMD EPYC), summing to 8 s.", "Its runs, timed or not, include those on the perfect crystal, and the semilocal search for the defect's structures."]}}